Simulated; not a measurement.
{"formula": "RuP3O9", "space_group": "P-1", "property": "pair of antisites", "of": {"defect": "O and P on each other's sites", "ends_as": "another defect, in which an exchanged atom lies far from the site that it was given", "charge": 0}, "method": {"name": "r²SCAN supercell, relaxed in a fixed cell", "program": "our DFT code", "known_error": "It wasn't checked against measurement; in our tests larger cells changed it by up to 0.52 eV, and may change it by more where the two atoms aren't neighbours or leave their sites."}, "notes": ["Two nearby atoms of unlike elements, from among O and P, were exchanged in a ferrimagnetic supercell of 104 atoms that repeats every 11.7 Å, and all atoms were relaxed in the fixed cell.", "Only the neutral defect was calculated, though in a crystal with a gap a charged one may cost less.", "An element's sites are numbered in the order in which the structure lists them.", "The remaining notes are on the crystal's structure and ground state.", "r²SCAN can choose the wrong magnetic order, or give one to a crystal that really has none."], "caution": "Some of these results are doubtful; see the notes after them.", "structure": {"cell": {"a": 5.049, "b": 7.046, "c": 10.404, "alpha": 98.75, "beta": 92.12, "gamma": 91.81}, "sites": [["Ru", "1a", 0, 0, 0], ["Ru", "1g", 0, 0.5, 0.5], ["P", "2i", 0.2417, 0.3059, 0.2316], ["P", "2i", 0.473, 0.0498, 0.8214], ["P", "2i", 0.4982, 0.3372, 0.642], ["O", "2i", 0.0915, 0.2943, 0.3519], ["O", "2i", 0.0887, 0.2635, 0.1038], ["O", "2i", 0.1837, 0.077, 0.8447], ["O", "2i", 0.2048, 0.363, 0.6274], ["O", "2i", 0.3343, 0.8767, 0.0693], ["O", "2i", 0.339, 0.6623, 0.4744], ["O", "2i", 0.383, 0.5112, 0.2371], ["O", "2i", 0.4608, 0.859, 0.3052], ["O", "2i", 0.4888, 0.1709, 0.2319]], "relaxed_in": "r²SCAN", "starting_structure": "a calculated one from the Materials Project"}, "values": {"energy_to_exchange_two_nearby_atoms_eV": 11.12}, "ground_state": {"method": "r²SCAN", "program": "our DFT code", "energy_above_hull_meV_per_atom": 0, "magnetic_order": "ferrimagnetic"}, "notes_on_the_results": {"notes": ["Those differ slightly, which adds to the error of any difference between the runs, and can by itself fail a check.", "The cheapest pair that stays exchanged is O1–P1 (4.43 Å), whose exchange takes 11.12 eV.", "The exchanged P ends 0.8 Å and the exchanged O ends 2.4 Å from the site that it was given, so the energy is that of what the swap turns into, and not of a plain pair of antisites. The distances that shorten by 0.4 Å or more, to under 3.6 Å, are 1 O–P from 3.29 to 1.70 Å, 1 O–Ru from 3.22 to 2.70 Å, 1 P–P from 3.89 to 2.86 Å, 1 O–Ru from 4.12 to 3.25 Å, 1 O–P from 3.89 to 3.01 Å, 2 O–P from 4.35 to 3.38 Å and 4 more, which may include new bonds. In all, 3 O and 1 P move by 0.8 to 2.4 Å.", "The exchanged atoms' moments: O −0.3 μB, against +0.0 on its own site. Each is counted in a sphere whose size follows the atom's shortest bond, so part of a change can come from that. It has a net moment of 2.81 μB. This cell's electrons don't divide between the spins in whole numbers, as a lone defect's would, so its moment is unsure. The crystal's gap in r²SCAN is 0.85 eV, and the swap leaves 4.0 empty states in it, about 0.4 eV above the valence band (from 0.0 to 0.6 eV in this cell).", "A learned potential (PET-OMat) gave DFT its first guesses, and found no other low minimum by pushing the atoms around this pair, leaving aside any in which it goes back. Also relaxed: O6–P2 (4.20 Å) from a pushed guess, 0.03 eV higher; O3–P1 (3.37 Å), 0.24 eV higher; O2–P1 (4.53 Å), 0.26 eV higher; O6–P2 (4.20 Å) from its first guess, 0.26 eV higher; O6–P1 (3.63 Å), 0.33 eV higher; O6–P2 (4.06 Å), 0.35 eV higher; O2–P3 (4.03 Å) from a pushed guess, 0.39 eV higher; O1–P2 (3.89 Å), 0.43 eV higher; O5–P2 (3.11 Å), 0.59 eV higher; O2–P3 (4.03 Å) from its first guess, 0.61 eV higher; O6–P3 (3.19 Å), 1.69 eV higher; O8–P1 (3.55 Å), 2.24 eV higher; and 1 more. O3–P2 (1.50 Å), O2–P1 (1.50 Å), O7–P1 (1.58 Å), O9–P1 (1.59 Å), O4–P3 (1.50 Å), O5–P2 (1.49 Å), O6–P3 (1.49 Å), O8–P2 (1.59 Å), O9–P2 (1.59 Å), O8–P3 (1.58 Å), O1–P1 (1.50 Å), O7–P3 (1.61 Å), O2–P2 (3.73 Å), O7–P2 (3.31 Å) and O4–P3 (3.58 Å) don't count, since on relaxing one of the two atoms goes back to its own site. But the exchange of O2–P1 (1.50 Å) then leaves another defect, with an atom of P 1.5 Å from the nearest P site. That takes only about 3.5 eV, on the relaxation's k-points and with no further check, so the crystal may disorder more easily than its swap suggests. Further pairs were relaxed only with that potential, which puts O3–P2 (3.59 Å), O3–P1 (4.04 Å), O2–P1 (5.09 Å) and 23 more higher, though it can misrank them, but can't rule out O2–P2 (3.72 Å), O5–P3 (3.64 Å), O1–P2 (3.64 Å) and 3 more. The relaxation kept any symmetry that the pair has, which may be all that stops its atoms from going back.", "The remaining notes are on the crystal's structure and ground state.", "Only estimates put some other structures of this formula higher, so one may still be lower. They rest on stored DFT results in VASP's r²SCAN and VASP's r²SCAN+rVV10, shifted by a fit to the scale of our DFT code's r²SCAN. Only the shift depends on structures that a learned potential relaxed.", "Its opposed Ru moments are equal, as in an antiferromagnet, and it counts as ferrimagnetic only because no symmetry relates their sites.", "Without a U, the gap in r²SCAN of a compound with moments on an open d shell can be several times too narrow.", "The ground state leaves out spin–orbit coupling, which is strong on Ru, and can change or remove the moments, and with them the order and any gap."]}, "run_times": {"this_property": ["The learned potential PET-OMat, relaxations of a supercell with an antisite pair, 2 runs (104 atoms): 8.1 min (23 defect positions) and 9.3 min (36 defect positions) on 16 vCPUs (AMD EPYC).", "Our DFT code, r²SCAN relaxation in a fixed cell, 35 runs (104 atoms, 8 k-points, spin-polarised): from 89 s (2 steps) to 21 min (58 steps) on 16 vCPUs (AMD EPYC), summing to 4.6 h.", "Our DFT code, r²SCAN single point, 48 runs (spin-polarised): from 11 s (26 atoms, 32 k-points) to 7.0 min (104 atoms, 36 k-points) on 16 vCPUs (AMD EPYC), summing to 82 min.", "Our DFT code, r²SCAN relaxation in a fixed cell, 2 runs (104 atoms, 8 k-points, spin-polarised): 48 min (11 steps) and 80 min (20 steps) on 16 vCPUs (AMD EPYC).", "Our DFT code, r²SCAN single point (104 atoms, 8 k-points, spin-polarised): 6.4 min on 16 vCPUs (AMD EPYC).", "Together these used 136 vCPU-hours.", "Its runs, timed or not, include those on the perfect crystal."]}}